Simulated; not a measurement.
{"formula": "La2MnZnC", "space_group": "P4/mmm", "property": "electric field gradients and quadrupole couplings", "method": {"name": "r²SCAN", "program": "dft", "known_error": "In our tests on 74 crystals, none a known magnet or with a U, 83 quadrupole couplings lay typically 10% from the measured ones, but small ones can be far off, and in four salts with nearly degenerate d orbitals Fe's Mössbauer splittings were mostly 1.6 to 3 times too large."}, "notes": ["The gradients are for atoms at rest. Vzz is the tensor's principal value of largest size. A coupling is the size of eQVzz/h, for the isotope's tabulated quadrupole moment Q (Stone, IAEA, INDC(NDS)-0833, 2021).", "The gradients are those of the magnetic state, whose order, uneven filling of the orbitals or slight distortion can give a site a gradient or an asymmetry that the structure's symmetry forbids. Where it makes a site's atoms differ, the largest is given. An NQR line leaves out the hyperfine field of that order, which would split it.", "The remaining notes are on the crystal's structure and ground state.", "r²SCAN can give a metal moments that are too large, or that the real one lacks, and can choose the wrong order."], "caution": "Some of these results are doubtful; see the notes after them.", "structure": {"cell": {"a": 5.34, "c": 3.918}, "sites": [["La", "2e", 0, 0.5, 0.5], ["Mn", "1a", 0, 0, 0], ["Zn", "1c", 0.5, 0.5, 0], ["C", "1b", 0, 0, 0.5]], "relaxed_in": "r²SCAN", "starting_structure": "a calculated one from the Alexandria database"}, "values": {"sites": {"La": {"Vzz_1e21_V_per_m2": -31.3, "asymmetry": 0.02, "isotope": "139La", "quadrupole_coupling_size_MHz": 156, "highest_NQR_line_MHz": 33.5}, "Mn": {"Vzz_1e21_V_per_m2": -19.5, "asymmetry": 0.0, "Vzz_axis": "along c (towards a neighbouring C)", "isotope": "55Mn", "quadrupole_coupling_size_MHz": 155, "highest_NQR_line_MHz": 46.6}, "Zn": {"Vzz_1e21_V_per_m2": -0.22, "asymmetry": 0.0, "isotope": "67Zn", "quadrupole_coupling_size_MHz": 0.65, "highest_NQR_line_MHz": 0.195}, "C": {"Vzz_1e21_V_per_m2": -1.59, "asymmetry": 0.0}}}, "ground_state": {"method": "r²SCAN", "program": "dft", "energy_above_hull_meV_per_atom": 23, "magnetic_order": "antiferromagnetic"}, "notes_on_the_results": {"notes": ["By Löwdin's projections, Mn's d orbitals hold 5.51 electrons, and dxy + dx²−y² − (dxz + dyz)/2 − dz² is −0.15, with z along the axis of Vzz. These counts move charge from anions to cations, so they compare only between sites with like neighbours, and to about 0.03 electron. A positive imbalance makes Vzz more positive, but uneven p orbitals, which aren't counted, often outweigh it.", "At La, Zn and C, a coarser mesh of k-points may change the gradient by up to a quarter, or by 0.04 × 10²¹ V/m² where it is small."]}, "run_times": {"this_property": ["r²SCAN single point with electric field gradients, 2 runs (10 atoms, spin-polarised): 23 s (1,694 k-points) and 23 s (810 k-points) on 16 vCPUs.", "r²SCAN single point (10 atoms, 392 k-points, spin-polarised): 18 s on 16 vCPUs (Intel Xeon).", "Together these used 17 vCPU-minutes."]}}